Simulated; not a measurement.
{"formula": "Nd2BiO2", "space_group": "I4/mmm", "property": "orbital make-up of the electronic states", "method": {"name": "r²SCAN, with Löwdin's projections of the states", "program": "our DFT code", "known_error": "In our tests on 61 crystals, our DFT code and VASP agreed within 0.05 eV on a centre and 1 point on a share nine times in ten, but another choice of orbitals often changes a share by 10 to 60% of itself, and typically moves a centre by 0.1 eV, or by 0.3 for an early metal's d and 0.7 for a metal's p."}, "notes": ["Our DFT code projects the states on free atoms' orbitals, made orthogonal by Löwdin's method, and our own script averages over energy, so counts and shares are approximate.", "A shell's centre is the mean energy of the middle 80% of its filled states, over all its element's atoms, and its marks are the means around their 10% and 90% points. Its count includes its share of the bonds, so a formally empty shell has one too.", "What a shell has below the lowest energy that is counted, as in the 2s bands of N, O and F, is left out, so its count can be short.", "Energies are from the Fermi level, and states are counted down to −12 eV, or −17 for Bi 6s. A shell may have gaps between its marks, so its centre is a mean and needn't be a level. Weight in a distant band can pull a mark far out, and the centre too.", "Densities of states are of both spins, and are converged to about 5%, except beside narrow peaks and in dips. Those at the Fermi level are averaged over about 0.1 eV, so beside a steep edge they take in its tail.", "The rest of the states lies in shells that aren't named, such as most elements' outer s, or in no orbital, as between the atoms. Most metals' empty p shells aren't projected on, so their neighbours' counts and shares take in part of that weight.", "The d shell of Nd is wide enough to take in part of the neighbours' states, so its weight in the filled states and at the Fermi level can be too high.", "These states are calculated without spin–orbit coupling, which would split Bi 6p.", "The remaining notes are on the crystal's structure and ground state.", "Nd is calculated as trivalent, with its 4f electrons held in the core, so their moment and levels are left out. Its PAW file is pslibrary's, regenerated with an added f projector that was set by agreement with VASP.", "The ground state's values with spin–orbit coupling are our DFT code's without it, plus the changes that VASP finds in r²SCAN, since our DFT code can't add it with our PAW files that hold 4f electrons in the core."], "structure": {"cell": {"a": 4.01, "c": 13.971}, "sites": [["Nd", "4e", 0, 0, 0.3347], ["Bi", "2a", 0, 0, 0], ["O", "4d", 0, 0.5, 0.25]], "relaxed_in": "r²SCAN", "starting_structure": "a calculated one from the Materials Project"}, "values": {"filled_shells": {"Nd 5d": {"electrons_per_atom": 1.4, "centre_eV": -4.11, "lower_mark_eV": -6.0, "upper_mark_eV": -1.3}, "Bi 6s": {"electrons_per_atom": 1.8, "centre_eV": -10.41, "lower_mark_eV": -10.8, "upper_mark_eV": -9.2}, "Bi 6p": {"electrons_per_atom": 3.8, "centre_eV": -1.73, "lower_mark_eV": -3.0, "upper_mark_eV": -0.7}, "O 2p": {"electrons_per_atom": 4.8, "centre_eV": -4.34, "lower_mark_eV": -5.1, "upper_mark_eV": -3.2}}, "states_at_the_fermi_level_per_eV_per_atom": 0.14, "mean_states_per_eV_per_atom_in_ranges_from_the_fermi_level": {"−1.5 to 0 eV": 0.34, "−0.3 to 0 eV": 0.14, "0 to 0.3 eV": 0.14, "0 to 1.5 eV": 0.13}, "shares_at_the_fermi_level_percent": {"Bi 6p": 72, "Nd 5d": 17, "O 2p": 4, "Bi 6s": 2, "the rest": 5}, "states_at_the_fermi_level_per_eV_per_atom_of_its_element": {"Nd 5d": 0.06, "Bi 6s": 0.013, "Bi 6p": 0.5, "O 2p": 0.014}}, "ground_state": {"method": "r²SCAN", "program": "our DFT code", "energy_above_hull_meV_per_atom": 0, "magnetic_order_without_4f_moments": "none"}, "notes_on_the_results": {"notes": ["Within 1.5 eV of the Fermi level the density of states, per eV and atom and averaged over about 0.1 eV, is highest (1.01) at −1.40 eV. It stays above half of that from −1.63 to −1.18 eV. Unaveraged, it is under 0.002, as in a gap or a very light band, from about +1.24 to +1.59 eV."]}, "run_times": {"this_property": ["Our DFT code, r²SCAN single point with density of states (5 atoms, 9×9×9 k-mesh, 17×17×17 k-mesh for the density of states): 7 s on 16 vCPUs (AMD EPYC)."]}}